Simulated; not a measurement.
{"formula": "NaLaGa4", "space_group": "P-6m2", "property": "optical response and colour of a metal", "method": {"name": "r²SCAN", "program": "dft", "known_error": "In our tests on 21 metals, its reflectance near 633 nm missed the measured one by 4 percentage points in the median, but by 19 to 28 in copper, TiN and AuAl₂, and in an earlier test by 38 in VN."}, "notes": ["The spectrum is that of independent particles, without local fields or spin–orbit coupling. The free electrons' damping isn't calculated, but taken as 0.1 eV. The transitions between bands are smeared by 0.1 eV, and their lifetimes, which would smooth peaks and dips, are left out.", "A reflectance is a flat surface's at normal incidence, and the colour is that of its mirror reflection in daylight. They and ε are means over polarisations. The film is free-standing and has that mean ε, and the sunlight is AM1.5G. The sphere is far smaller than the wavelength, and a value for a range is a mean over photon energy.", "r²SCAN misplaces the f levels of La, so the transitions from or to them are unreliable."], "caution": "Some of these results are doubtful; see the notes after them.", "values": {"unscreened_plasma_energy_of_free_electrons_eV": null, "polarisation_of_plasmon_and_onset": "none, as they are those of the mean ε", "lowest_plasmon_eV": null, "interband_onset_eV": null, "reflectance_percent": {"450 nm": 62, "550 nm": 62, "633 nm": 64, "650 nm": 63}, "permittivity_at_633_nm": {"ε1": 5.1, "ε2": 40}, "interband_ε2": {"0.5 eV": 3.0, "0.75 eV": 5.4, "1 eV": 22, "1.25 eV": 43, "1.5 eV": 47, "2 eV": 40, "3 eV": 17, "5 eV": 6.4}, "colour_CIELAB": {"L*": 83, "a*": 2, "b*": 0, "C*": 2}, "sunlight_absorbed_by_an_opaque_piece_percent": 39, "daylight_through_a_10_nm_film_percent": 13, "width_of_hyperbolic_range_eV": 0.0, "absorption_of_a_small_sphere_in_water_um2_per_um3": {"400 to 700 nm": 11, "700 to 1350 nm": 2.1}, "mean_interband_ε2_from_800_to_2500_nm": 25}, "structure": {"cell": {"a": 4.47, "c": 7.347}, "sites": [["Na", "1a", 0, 0, 0], ["La", "1b", 0, 0, 0.5], ["Ga", "2h", "1/3", "2/3", 0.1907], ["Ga", "2i", "2/3", "1/3", 0.2711]], "relaxed_in": "r²SCAN", "starting_structure": "a calculated one from the Alexandria database"}, "ground_state": {"method": "r²SCAN", "program": "dft", "energy_above_hull_meV_per_atom": 5, "magnetic_order": "none"}, "notes_on_the_results": {"notes": ["In this method it is a semimetal, whose few free carriers depend on how the Fermi level is smeared. Their plasma energy comes out about 1.1 eV (1.1 across c and 1.2 along c), which is too rough to count as a value, and the plasmon gets none either.", "Up to 8 eV, the mean ε₂ of the transitions between bands has a local peak of 48 at 1.4 eV. It is already over 1 at 0.3 eV, the lowest energy that is looked at, so no onset is given.", "At 633 nm, by axis, ε is 11 + 47i across c and −6.8 + 27i along c.", "The absorption of a small sphere of it in water has no strong, clear peak between 0.5 and 5 eV, but rises to 76 μm² per μm³ by 5 eV. The sphere's plasmon needs ε₁ near −3.5 and a small ε₂.", "From 1.53 eV to 2.09 eV, ε₁ is negative for one polarisation and positive for another, and that is the widest of several such stretches. But to count as hyperbolic it has to be larger in size than ε₂ in both, and no such range is 0.05 eV wide. Within that stretch it comes nearest at 1.72 eV, where ε is 18 + 39i across c and −10 + 34i along c."]}, "run_times": {"this_property": ["r²SCAN single point with independent-particle optics (6 atoms, 600 k-points, 86 bands, k·p interpolation between the k-points): 70 s on 4 vCPUs (Intel Xeon)."]}}